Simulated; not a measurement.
{"formula": "Ag2CuMnF8", "space_group": "C2", "property": "electric field gradients and quadrupole couplings", "method": {"name": "r²SCAN+U (U = 3 eV on Cu and 1.7 eV on Mn)", "program": "dft", "known_error": "In our tests on 74 crystals, none a known magnet or with a U, 83 quadrupole couplings lay typically 10% from the measured ones, but small ones can be far off, and in four salts with nearly degenerate d orbitals Fe's Mössbauer splittings were mostly 1.6 to 3 times too large."}, "notes": ["The gradients are for atoms at rest. Vzz is the tensor's principal value of largest size. A coupling is the size of eQVzz/h, for the isotope's tabulated quadrupole moment Q (Stone, IAEA, INDC(NDS)-0833, 2021). A site's number counts its element's sites in the structure's order.", "The gradients are those of the magnetic state, whose order, uneven filling of the orbitals or slight distortion can give a site a gradient or an asymmetry that the structure's symmetry forbids. Where it makes a site's atoms differ, the largest is given. An NQR line leaves out the hyperfine field of that order, which would split it.", "The remaining notes are on the crystal's structure and ground state.", "r²SCAN+U can choose the wrong magnetic order, or give one to a crystal that really has none.", "With a U, an order of the d orbitals can distort a crystal far more than it really does."], "caution": "Some of these results are doubtful; see the notes after them.", "values": {"sites": {"Ag1": {"Vzz_1e21_V_per_m2": 2.55, "asymmetry": 0.74}, "Ag2": {"Vzz_1e21_V_per_m2": 11.3, "asymmetry": 0.24}, "Cu": {"Vzz_1e21_V_per_m2": -22.6, "asymmetry": 0.05, "Vzz_axis": "at 88° to its shortest bond (to F)", "isotope": "63Cu", "quadrupole_coupling_size_MHz": 120, "highest_NQR_line_MHz": 60.1}, "Mn": {"Vzz_1e21_V_per_m2": -4.01, "asymmetry": 0.54, "isotope": "55Mn", "quadrupole_coupling_size_MHz": 32.0, "highest_NQR_line_MHz": 9.14}, "F1": {"Vzz_1e21_V_per_m2": 11.8, "asymmetry": 0.86}, "F2": {"Vzz_1e21_V_per_m2": 8.6, "asymmetry": 0.78}, "F3": {"Vzz_1e21_V_per_m2": 9.61, "asymmetry": 0.45}, "F4": {"Vzz_1e21_V_per_m2": 9.93, "asymmetry": 0.81}}}, "structure": {"cell": {"a": 9.794, "b": 6.701, "c": 6.808, "beta": 132.93}, "sites": [["Ag", "2a", 0, 0, 0], ["Ag", "2b", 0, 0.7337, 0.5], ["Cu", "2a", 0, 0.5023, 0], ["Mn", "2b", 0, 0.2454, 0.5], ["F", "4c", 0.0203, 0.7141, 0.8283], ["F", "4c", 0.0303, 0.2903, 0.8427], ["F", "4c", 0.1748, 0.0411, 0.649], ["F", "4c", 0.1797, 0.4447, 0.6544]], "relaxed_in": "r²SCAN+U (U = 3 eV on Cu and 1.7 eV on Mn)", "starting_structure": "a calculated one from the Alexandria database"}, "ground_state": {"method": "r²SCAN+U", "program": "dft", "energy_above_hull_meV_per_atom": 59, "magnetic_order": "antiferromagnetic", "kind_of_order_is_decided_in_this_method": false}, "notes_on_the_results": {"notes": ["By Löwdin's projections, Cu's d orbitals hold 9.15 electrons, and dxy + dx²−y² − (dxz + dyz)/2 − dz² is −0.77, with z along the axis of Vzz. These counts move charge from anions to cations, so they compare only between sites with like neighbours, and to about 0.03 electron. A positive imbalance makes Vzz more positive, but uneven p orbitals, which aren't counted, often outweigh it.", "At Ag1, Ag2, Mn, F1, F2, F3 and F4, a coarser mesh of k-points may change the gradient by up to a quarter, or by 0.04 × 10²¹ V/m² where it is small.", "Where the asymmetry is near 1, Vzz's sign and axis say little.", "The remaining notes are on the crystal's structure and ground state.", "The crystal's relaxation began in space group I-4m2 with 12 atoms in the primitive cell, and didn't keep that symmetry.", "The magnetic order is undecided, since the lowest states are too close to rank with confidence.", "Against the structure on which the magnetic orders were first compared, the lowest one's relaxation strains the crystal by up to 28.2% and shifts atoms by up to 1.54 Å.", "Relaxed from the crystal's structure, a start with parallel spins ends as low or lower, so the magnetic order is in doubt.", "The magnetic order is in doubt, since the runs that ranked the orders may have filled the orbitals differently.", "The electrons with a U may settle in several states, and this is the lowest that a search found in this cell.", "The ground state's Fermi level lies about 0.3 eV below a gap of about 1.3 eV, with 2 holes between them for every 24 atoms.", "The crystal comes out as a metal with its U, which suits insulators: a U favours moments, and an order of charges or orbitals that would open a gap can be missed."]}, "run_times": {"this_property": ["r²SCAN+U single point with electric field gradients, 2 runs (24 atoms, spin-polarised): 1.8 min (280 k-points) and 3.3 min (588 k-points) on 16 vCPUs (AMD EPYC).", "r²SCAN+U single point (24 atoms, 280 k-points, spin-polarised): 1.8 min on 16 vCPUs (AMD EPYC).", "Together these used 1.8 vCPU-hours."]}}